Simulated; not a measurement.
{"material": "amorphous As₂₉Se₇₁", "nominal_atomic_percent": {"As": 29.0, "Se": 71.0}, "how_its_cells_were_made": "A learned potential (a NEP) cooled 6 melts of about 100 atoms (starting temperature 1200 K) at 0.7 K/ps, under 0.3 GPa, and another, PET-MAD, annealed them. VASP, in r²SCAN+rVV10 without spin, then relaxed each glass's atoms and volume at 0 K. The melts were cooled under a load, which was chosen to bring six trial glasses near their measured densities. So fast a quench leaves more disorder than a real glass has, and the composition may really crystallise or unmix.", "cell": "Number 3 of 6. One cell's values scatter about the glass's.", "atoms_in_the_cell": {"As": 28, "Se": 69}, "structure": {"method": "A learned potential's quench, last relaxed in r²SCAN+rVV10 by our DFT code.", "cubic_cell_side_angstrom": 14.226, "positions_angstrom": {"As": [[9.1, 2.66, 0.13], [12.49, 2.69, 10.91], [9.79, 10.71, 10.33], [4.55, 0.89, 10.54], [2.01, 7.69, 1.31], [4.13, 10.88, 4.74], [9.79, 5.1, 12.53], [4.05, 1.84, 7.09], [0.84, 9.52, 4.5], [11.67, 9.07, 4.32], [10.36, 8.21, 8.01], [13.38, 5.34, 4.69], [10.36, 13.8, 7.14], [3.83, 7.35, 4.69], [6.77, 13.45, 5.25], [12.01, 2.2, 5.47], [4.82, 7.25, 9.45], [6.37, 9.35, 0.38], [12.54, 4.18, 0.2], [5.82, 4.35, 5.17], [9.75, 9.71, 1.78], [1.84, 0.51, 1.74], [1.62, 1.96, 9.42], [2.74, 9.7, 8.98], [2.23, 5.88, 11.83], [4.96, 0.86, 2.97], [7.92, 7.71, 11.45], [13.33, 12.69, 0.16]], "Se": [[10.11, 12.06, 2.24], [7.49, 11.15, 13.48], [4.81, 12.56, 6.32], [8.39, 11.59, 5.58], [2.85, 12.36, 11.79], [10.81, 12.51, 11.54], [6.88, 4.04, 7.3], [8.38, 2.44, 6.27], [12.68, 7.13, 3.25], [2.14, 11.95, 9.59], [2.73, 3.48, 11.94], [8.09, 12.1, 9.3], [6.48, 3.96, 1.74], [1.96, 11.23, 5.75], [0.1, 7.27, 14.11], [13.22, 9.75, 6.01], [10.3, 0.59, 4.9], [9.39, 9.78, 13.6], [12.98, 4.76, 12.07], [0.99, 8.65, 10.32], [4.06, 5.59, 6.29], [2.89, 14.18, 3.85], [11.4, 2.0, 0.11], [12.46, 12.03, 2.32], [4.04, 0.86, 0.74], [5.1, 13.0, 11.55], [5.0, 8.99, 6.0], [4.32, 10.44, 1.02], [4.76, 9.51, 10.29], [7.18, 6.88, 9.28], [7.53, 5.84, 12.94], [3.08, 5.55, 0.9], [1.14, 2.43, 13.36], [8.09, 1.05, 11.56], [11.17, 0.02, 10.0], [13.38, 13.21, 5.27], [1.3, 6.4, 9.66], [13.15, 10.64, 13.13], [10.24, 7.09, 11.18], [2.71, 4.59, 3.01], [11.53, 3.97, 3.88], [10.27, 5.15, 7.31], [1.59, 7.51, 5.61], [4.62, 5.95, 11.48], [7.48, 9.63, 2.55], [12.74, 13.7, 7.51], [7.07, 6.2, 2.21], [9.81, 8.45, 5.65], [10.65, 5.65, 0.48], [5.65, 0.56, 8.42], [6.17, 2.42, 11.48], [7.41, 6.03, 4.56], [3.43, 3.47, 8.76], [12.12, 6.55, 7.74], [9.9, 4.01, 9.3], [8.21, 0.48, 13.84], [2.96, 9.11, 13.86], [0.42, 4.03, 3.04], [14.04, 1.08, 11.99], [9.35, 1.66, 8.35], [1.32, 12.43, 1.09], [13.77, 3.12, 8.89], [7.52, 10.66, 7.55], [6.33, 13.06, 2.92], [8.35, 2.72, 2.43], [11.44, 10.3, 8.6], [1.92, 0.77, 7.3], [13.9, 1.14, 4.4], [13.06, 9.06, 0.68]]}}, "density": {"method": "The volume that VASP's r²SCAN+rVV10 gave after the learned potential's quench.", "known_error": "It was about 4% under the measured density in 32 chalcogenide glasses and films.", "g_per_cm3": 4.35}, "thermal_conductivity": {"method": "Calculated by the harmonic theory of Allen and Feldman, in r²SCAN+rVV10 without spin, by our plane-wave PAW DFT code. That relaxed the cell's atoms again at its volume, to 0.003 eV/Å, and found its force constants by perturbation theory, at 300 eV and Γ. They were interpolated to 4×4×4 wavevectors, with the long-ranged forces of the Born charges. A mode's diffusivity sums its couplings to the others by the heat flux, and we gave that sum's delta function a Gaussian's standard deviation of 0.38 meV, which is four spacings of the lower half of the modes. The modes have Bose–Einstein statistics, and the structure is frozen at every temperature. Anharmonicity, the long free paths of sound waves, any electrons' heat and a film's interfaces are left out.", "known_error": "It usually reads low, and it failed its check on changes. For about 35 chalcogenide glasses and films at room temperature, it gave a median of about 0.75 of the measured value, and 0.6 to 1.15 for eight in ten. Most bulk selenides read about 0.7, as did Ge₂Sb₂Te₅, the best-measured film, while one laboratory's films and two Te-rich glasses mostly read high. It followed the changes among bulk Ge–Ga–Se glasses, but among like tellurides it did worse than assuming none. Other temperatures are unchecked, and many such glasses soften or crystallise below 600 K.", "at_300_k_w_per_m_k": 0.139, "along_x_y_and_z_at_300_k_w_per_m_k": [0.163, 0.147, 0.108], "by_temperature_w_per_m_k": {"100 K": 0.126, "150 K": 0.133, "200 K": 0.136, "250 K": 0.138, "300 K": 0.139, "400 K": 0.14, "500 K": 0.14, "600 K": 0.141}}, "dielectric_response": {"method": "Perturbation theory in r²SCAN+rVV10 by our DFT code, on one shifted k-point, with the ions' part from the harmonic modes at Γ. One soft mode can dominate that part in a cell.", "known_error": "These weren't checked against measurements, and defect levels in a quenched cell's gap can inflate them. In 99 chalcogenide cells the electronic constant was a median 6% above that of a method in VASP, and the static one 9%. In this cell, the program warned that the k-points may be too few for this response.", "electronic_dielectric_constant": 7.94, "static_dielectric_constant": 11.0, "mean_born_charges_e": {"As": 1.69, "Se": -0.68}}, "run_times": ["r²SCAN+rVV10 relaxation, perturbation theory with a field and Allen–Feldman sums in our DFT code (97 atoms): 1,173 s on 16 vCPUs (AMD EPYC)."]}